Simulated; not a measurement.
{"material": "amorphous SiO₂/largely crystalline HfO₂ with an oxide layer of 50% Eu and 50% Lu, at 10.9×10¹⁴ cations/cm²", "family": "thinner and thicker dipole layers between amorphous silica and largely crystalline hafnia", "design": {"dopant": "Eu", "codopant": "Lu", "share": 50, "cations": 12}, "added_cations_1e14_per_cm2": {"Eu": 5.44, "Lu": 5.44}, "method": "Learned potentials made this structure. NEP89 quenched the two films, and PET-MAD relaxed them, and then, with every mass set to 25 u, melted the middle of the stack at 5000 K, held it at 3200 K for 4.5 ps, cooled it to 1400 K in 9 ps and then to 100 K, and relaxed it. r²SCAN in VASP at 420 eV (PAW, Γ point, dipole correction) then relaxed it for up to 12 steps, towards 0.12 eV/Å. Atoms tagged 0 stayed where the potentials put them, and those tagged 2 moved as one body. A threshold shift is the vacuum step of a blank, which is the same stack with a layer of HfO₂, less this stack's. The learned potential is poor for open 4f shells, so it melted Y in place of Eu, and only the DFT relaxation tells the two apart. There Eu is trivalent, with its 4f electrons held in the core, so their levels are left out of the gap. Our DFT code has no PAW file of Eu, Gd or Yb with 4f in the core, so VASP calculated these cells. The undoped ones are our DFT code's. The blank's layer has as many cations as this one. What HSE06 adds to the blank is taken from a blank with eight. No cell was tested for whether bonds still join the silica to the hafnia.", "check_against_measurements": "At this dose the method failed its check. With La, Al and Y, mean shifts from the blank were 0.37 V off, where predicting no shift gives 0.29, though the three came out in the measured order. From the stack with no layer, which wasn't the check's zero, they were 0.20 V off. The measured values were interpolated or scaled from other doses, and the other elements and quantities are unchecked at this one. No measured shift was compared for Eu. No measured shift was compared for Lu.", "limits": "There is no silicon channel, gate metal or fixed charge, and the layer was put at the interface by hand. The potentials have no explicit long-range electrostatics. PET-MAD's energies favour large dipoles more than r²SCAN's do, so it probably exaggerates differences between layers. The slab's free faces can set its gap. The melt's height is fixed by an assumed volume for each oxide, which the added thickness mostly repeats.", "note": "This is one small glass. Its step scatters from glass to glass by 0.6 to 1.2 V, depending on the layer, so only the mean of many is a prediction. A state's shares are of its weight inside VASP's PAW spheres, and another division would give other shares.", "zero_of_the_shifts": "The blank only adds HfO₂ to HfO₂, which should shift nothing, yet its vacuum step lies 0.41 ± 0.05 V from that of the stack with no layer, for an unknown cause. So the zero of these shifts is unsure by about that much, and those from the blank were mostly more negative than the measured ones.", "threshold_shift_of_all_cells_V": {"mean": -0.545, "standard_error": 0.083, "cells": 128, "mean_from_the_stack_with_no_layer": -0.135}, "r2SCAN": {"vacuum_step_hafnia_less_silica_eV": -0.903, "slab_gap_eV": 4.249, "highest_filled_state_shares": {"O": 0.94, "Si": 0.01, "Hf": 0.0, "Lu": 0.01, "Eu": 0.04}, "lowest_empty_state_shares": {"O": 0.16, "Si": 0.0, "Hf": 0.81, "Lu": 0.0, "Eu": 0.02}, "threshold_shift_V": -0.77, "largest_force_left_eV_per_angstrom": 0.651, "dopants": {"Eu": {"effective_coordination_number": 5.79, "oxygen_bond_angstrom": 2.343, "share_of_its_oxygens_on_Si": 0.47, "share_of_its_oxygens_on_Hf": 0.47}, "Lu": {"effective_coordination_number": 4.99, "oxygen_bond_angstrom": 2.185, "share_of_its_oxygens_on_Si": 0.27, "share_of_its_oxygens_on_Hf": 0.62}}, "Si_O_Si_bridges": 41, "oxygens_on_one_Si": 14, "O_O_bonds": 0}, "structure_from_the_learned_potentials": {"cell_angstrom": [10.5, 10.5, 31.0], "elements": "O O O O O Si Si O Si Si Si Si O O O O O O Si O O O Si O Si Si O Si Si O O O O O O Si O O O O Si O O O O Si Si Si O O O Si Si Si O O O O O O O Si O O O Si O O Si Si O O Hf O O O Hf Hf O O O O Hf O O Hf O O Hf O Hf O O O Hf O O O O O Hf Hf O O O O O O O Hf O O O O O O O Hf Hf Hf Hf O O O O O Hf O O Hf Hf O O Hf Hf O O Hf Hf O Hf Hf O O O O O O Lu Eu O Lu Lu O Lu O O O O O Lu O O Eu Eu Eu O O Eu Eu O O Lu O", "tags": "000111011101001011000011101100111010001100010100101011000010011110001111122112112121112111222211122221122222211211121122211122222212112112111221111111111111111111111111111111", "positions_angstrom": [[0.65, 7.372, 8.926], [7.923, 1.244, 9.155], [8.606, 9.774, 6.142], [3.81, 2.614, 12.641], [2.703, 0.452, 11.525], [8.362, 6.36, 9.997], [7.054, 9.508, 6.585], [8.131, 4.14, 13.304], [8.26, 2.81, 9.539], [4.196, 4.159, 12.634], [3.577, 5.791, 7.517], [3.605, 1.021, 12.789], [9.646, 9.429, 8.45], [1.666, 3.479, 5.59], [9.096, 7.772, 10.507], [0.365, 2.667, 7.688], [5.491, 6.832, 16.599], [2.263, 6.618, 11.476], [6.63, 6.561, 7.32], [2.725, 1.775, 7.212], [2.504, 6.864, 6.918], [7.392, 6.573, 8.765], [6.172, 2.566, 16.68], [0.066, 0.814, 11.675], [7.235, 4.386, 11.999], [6.426, 0.661, 8.892], [5.914, 0.32, 10.394], [10.363, 4.41, 10.704], [10.016, 9.482, 6.882], [9.395, 3.806, 5.817], [9.666, 2.969, 10.324], [9.547, 5.362, 9.618], [5.131, 0.421, 12.788], [0.58, 0.2, 6.698], [6.579, 8.853, 12.239], [1.262, 1.297, 7.701], [8.175, 3.65, 8.13], [7.003, 2.709, 5.891], [7.196, 3.395, 10.693], [3.926, 4.68, 11.141], [0.353, 3.848, 6.541], [1.536, 0.612, 9.13], [5.041, 6.431, 7.609], [7.931, 0.532, 12.292], [3.737, 4.37, 6.771], [6.399, 8.234, 13.75], [5.783, 1.675, 6.2], [3.136, 2.977, 6.206], [1.43, 4.209, 10.456], [4.432, 2.27, 5.473], [6.459, 9.331, 14.937], [7.929, 3.869, 6.544], [2.592, 5.357, 10.527], [1.294, 0.252, 10.747], [6.676, 9.743, 8.158], [6.801, 7.912, 6.415], [5.627, 1.62, 7.835], [6.175, 0.134, 5.758], [3.521, 4.945, 13.871], [0.434, 5.36, 7.158], [0.163, 8.031, 6.465], [10.297, 8.513, 9.629], [0.813, 9.194, 10.655], [5.796, 4.506, 12.776], [4.937, 7.469, 13.913], [0.928, 6.899, 7.371], [2.892, 5.455, 8.948], [7.207, 5.324, 6.433], [6.426, 10.452, 11.914], [9.508, 0.288, 12.847], [2.855, 0.764, 14.182], [10.191, 5.161, 12.092], [6.024, 7.417, 18.449], [1.539, 0.109, 23.514], [10.284, 8.214, 25.524], [10.266, 9.385, 19.728], [9.773, 7.628, 18.85], [3.286, 1.525, 23.998], [3.219, 8.838, 17.769], [6.777, 1.504, 21.86], [6.788, 0.156, 25.469], [10.292, 2.165, 19.288], [10.284, 6.774, 24.001], [5.692, 3.85, 17.607], [8.033, 0.53, 19.363], [8.56, 1.681, 20.874], [5.035, 7.888, 23.71], [3.297, 6.335, 21.868], [1.446, 5.648, 21.311], [3.12, 9.088, 21.729], [5.036, 9.362, 25.099], [8.547, 5.36, 23.515], [3.286, 0.156, 25.47], [8.533, 7.886, 23.713], [0.12, 0.416, 18.412], [4.943, 0.251, 20.301], [1.83, 0.568, 19.705], [6.782, 8.214, 25.527], [5.035, 2.64, 23.707], [6.787, 5.405, 25.47], [5.036, 4.111, 25.098], [1.328, 2.508, 20.684], [9.311, 10.128, 16.998], [10.289, 5.405, 25.474], [3.286, 5.406, 25.472], [3.287, 8.216, 25.525], [8.547, 0.108, 23.515], [1.538, 5.358, 23.515], [10.288, 0.154, 25.472], [2.499, 7.086, 18.244], [3.067, 1.881, 21.885], [8.536, 2.637, 23.712], [1.343, 7.142, 19.829], [10.295, 6.735, 21.862], [0.428, 6.796, 14.494], [1.535, 7.887, 23.714], [9.434, 5.721, 19.211], [3.622, 4.048, 18.287], [3.284, 6.776, 23.999], [6.783, 6.776, 24.001], [1.536, 9.361, 25.1], [5.343, 4.041, 20.95], [2.22, 5.371, 17.224], [6.322, 3.157, 15.195], [5.041, 0.113, 23.514], [10.288, 2.964, 25.522], [8.536, 9.36, 25.1], [6.784, 2.966, 25.523], [1.539, 2.637, 23.71], [1.538, 4.11, 25.099], [7.408, 10.427, 17.609], [3.288, 2.965, 25.524], [6.776, 5.827, 19.441], [5.178, 5.942, 21.1], [6.785, 1.527, 23.999], [8.104, 3.471, 20.347], [2.514, 8.435, 14.973], [8.539, 4.11, 25.099], [4.938, 9.364, 21.652], [10.399, 1.267, 21.784], [4.91, 2.181, 21.168], [10.287, 1.524, 23.998], [5.037, 5.361, 23.513], [2.238, 4.207, 19.916], [5.704, 9.367, 17.838], [1.33, 0.381, 16.802], [5.399, 7.97, 20.365], [7.756, 2.191, 17.103], [0.209, 5.487, 16.164], [1.147, 9.661, 21.461], [7.589, 5.89, 11.357], [2.724, 6.872, 13.52], [3.801, 0.465, 18.421], [9.777, 1.167, 14.182], [8.631, 5.344, 21.318], [0.452, 7.56, 17.255], [6.882, 6.519, 21.968], [4.078, 2.393, 19.362], [0.305, 3.501, 15.535], [8.458, 4.981, 16.304], [1.813, 2.023, 15.529], [7.935, 8.191, 18.295], [0.211, 4.021, 21.467], [6.327, 5.434, 15.03], [4.509, 8.803, 15.825], [8.745, 2.94, 15.003], [9.83, 9.235, 13.321], [7.509, 7.044, 13.989], [0.519, 9.08, 15.399], [9.427, 6.984, 12.891], [3.082, 2.634, 17.028], [5.517, 1.125, 17.012], [7.874, 4.366, 18.364], [4.136, 6.1, 19.019]]}, "structure_after_r2SCAN": {"cell_angstrom": [10.5, 10.5, 31.0], "elements": "O O O O O Si Si O Si Si Si Si O O O O O O Si O O O Si O Si Si O Si Si O O O O O O Si O O O O Si O O O O Si Si Si O O O Si Si Si O O O O O O O Si O O O Si O O Si Si O O Hf O O O Hf Hf O O O O Hf O O Hf O O Hf O Hf O O O Hf O O O O O Hf Hf O O O O O O O Hf O O O O O O O Hf Hf Hf Hf O O O O O Hf O O Hf Hf O O Hf Hf O O Hf Hf O Hf Hf O O O O O O Lu Eu O Lu Lu O Lu O O O O O Lu O O Eu Eu Eu O O Eu Eu O O Lu O", "tags": "000111011101001011000011101100111010001100010100101011000010011110001111122112112121112111222211122221122222211211121122211122222212112112111221111111111111111111111111111111", "positions_angstrom": [[0.65, 7.372, 8.926], [7.923, 1.244, 9.155], [8.606, 9.774, 6.142], [3.43, 2.692, 12.91], [2.596, 0.554, 11.546], [8.356, 6.35, 9.968], [7.054, 9.508, 6.585], [8.035, 3.936, 13.021], [8.191, 2.814, 9.522], [4.055, 4.154, 12.632], [3.577, 5.791, 7.517], [3.445, 1.078, 12.851], [9.646, 9.429, 8.45], [1.666, 3.479, 5.59], [9.056, 7.772, 10.472], [0.365, 2.667, 7.688], [4.809, 6.918, 16.331], [2.2, 6.528, 11.443], [6.63, 6.561, 7.32], [2.725, 1.775, 7.212], [2.504, 6.864, 6.918], [7.392, 6.573, 8.765], [5.349, 2.465, 16.252], [-0.086, 0.802, 11.511], [7.071, 4.323, 11.834], [6.426, 0.661, 8.892], [5.871, 0.362, 10.386], [10.283, 4.422, 10.728], [10.016, 9.482, 6.882], [9.395, 3.806, 5.817], [9.524, 3.008, 10.402], [9.536, 5.361, 9.593], [5.017, 0.629, 12.76], [0.58, 0.2, 6.698], [6.52, 9.039, 12.346], [1.262, 1.297, 7.701], [8.175, 3.65, 8.13], [7.003, 2.709, 5.891], [6.991, 3.382, 10.508], [3.755, 4.458, 11.092], [0.353, 3.848, 6.541], [1.536, 0.612, 9.13], [5.041, 6.431, 7.609], [7.793, 0.768, 12.348], [3.737, 4.37, 6.771], [6.095, 8.396, 13.813], [5.783, 1.675, 6.2], [3.136, 2.977, 6.206], [1.32, 4.165, 10.393], [4.432, 2.27, 5.473], [6.221, 9.495, 15.04], [7.929, 3.869, 6.544], [2.508, 5.279, 10.488], [1.24, 0.252, 10.714], [6.676, 9.743, 8.158], [6.801, 7.912, 6.415], [5.627, 1.62, 7.835], [6.175, 0.134, 5.758], [3.554, 5.138, 13.822], [0.434, 5.36, 7.158], [0.163, 8.031, 6.465], [10.29, 8.503, 9.635], [0.821, 9.177, 10.658], [5.657, 4.499, 12.602], [4.539, 7.91, 13.76], [0.928, 6.899, 7.371], [2.892, 5.455, 8.948], [7.207, 5.324, 6.433], [6.322, 10.602, 11.936], [9.385, 0.323, 12.707], [2.746, 0.612, 14.223], [10.148, 5.214, 12.093], [5.364, 7.479, 18.11], [0.688, 0.127, 23.027], [9.433, 8.233, 25.037], [9.473, 9.398, 19.275], [9.056, 7.589, 18.5], [2.436, 1.544, 23.51], [2.476, 8.929, 17.425], [5.913, 1.511, 21.39], [5.937, 0.174, 24.982], [9.529, 2.264, 18.859], [9.434, 6.792, 23.513], [5.011, 3.816, 17.194], [7.385, 0.504, 18.891], [7.71, 1.634, 20.444], [4.184, 7.907, 23.223], [2.443, 6.341, 21.422], [0.6, 5.652, 20.848], [2.383, 9.084, 21.294], [4.185, 9.38, 24.612], [7.696, 5.379, 23.027], [2.435, 0.175, 24.983], [7.682, 7.905, 23.225], [-0.647, 0.483, 18.08], [4.084, 0.311, 19.871], [1.004, 0.583, 19.387], [5.931, 8.233, 25.04], [4.185, 2.658, 23.22], [5.936, 5.423, 24.982], [4.185, 4.13, 24.61], [0.486, 2.544, 20.299], [8.727, 10.218, 16.566], [9.438, 5.424, 24.987], [2.435, 5.425, 24.985], [2.436, 8.235, 25.038], [7.696, 0.127, 23.027], [0.687, 5.377, 23.028], [9.437, 0.173, 24.985], [1.809, 7.175, 17.902], [2.256, 1.958, 21.441], [7.686, 2.656, 23.225], [0.622, 7.244, 19.477], [9.424, 6.782, 21.363], [0.012, 6.682, 14.398], [0.684, 7.905, 23.226], [8.786, 5.644, 18.753], [2.927, 4.123, 17.944], [2.434, 6.795, 23.512], [5.933, 6.794, 23.513], [0.686, 9.38, 24.612], [4.415, 4.094, 20.301], [1.533, 5.452, 16.926], [5.664, 3.092, 14.801], [4.19, 0.131, 23.027], [9.437, 2.983, 25.034], [7.686, 9.379, 24.612], [5.934, 2.984, 25.036], [0.688, 2.656, 23.223], [0.688, 4.129, 24.612], [6.726, 10.305, 17.081], [2.438, 2.983, 25.036], [6.154, 5.842, 19.035], [4.313, 5.977, 20.677], [5.934, 1.546, 23.511], [7.278, 3.437, 19.926], [1.975, 8.484, 14.681], [7.689, 4.129, 24.612], [4.179, 9.43, 21.208], [9.536, 1.297, 21.342], [4.059, 2.23, 20.682], [9.437, 1.542, 23.51], [4.186, 5.38, 23.026], [1.414, 4.249, 19.532], [5.022, 9.421, 17.624], [0.826, 0.498, 16.645], [4.673, 7.981, 20.004], [6.902, 2.004, 16.729], [-0.434, 5.401, 16.022], [0.316, 9.476, 21.064], [7.497, 5.849, 11.271], [2.26, 6.804, 13.498], [2.891, 0.494, 18.076], [9.878, 1.074, 14.079], [7.786, 5.335, 20.839], [-0.231, 7.571, 16.965], [6.049, 6.46, 21.526], [3.149, 2.4, 18.912], [-0.292, 3.452, 15.388], [7.837, 4.818, 16.01], [1.222, 2.006, 15.2], [7.284, 8.206, 17.806], [-0.637, 4.05, 21.063], [5.696, 5.446, 14.937], [3.853, 9.292, 15.499], [8.198, 2.72, 14.804], [9.497, 9.23, 13.082], [7.07, 7.103, 14.032], [-0.017, 9.151, 15.222], [9.014, 6.967, 12.843], [2.46, 2.942, 16.485], [4.554, 1.071, 16.489], [7.127, 4.311, 17.985], [3.424, 6.167, 18.663]]}, "run_times": ["melt and quench of 2 cells with the learned potential PET-MAD, 64 runs (174 atoms): 2,977 to 5,186 s each on 4 vCPUs (AMD EPYC, Intel Xeon).", "r²SCAN relaxation in VASP, 128 runs (174 atoms): 2,202 to 7,858 s each on 16 vCPUs (AMD EPYC, Intel Xeon).", "HSE06 single point in VASP, 4 runs (174 atoms): 1,638 to 2,605 s each on 16 vCPUs (AMD EPYC, Intel Xeon)."]}